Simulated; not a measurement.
{"series": "Se atoms through openings in graphene", "what_changes": "the opening", "about": "These values are gathered from the members' own records, and the series may have further members that aren't given here. A pair of members is compared in the methods that have both. The methods disagree on it if two put it in opposite orders, each by more than any stated margin, and it's otherwise too close to tell if one is within that margin. Signs are counted likewise. A percentage is null where the mean size is within the margin. Agreement between methods doesn't show that they're right.", "quantities": [{"quantity": "the barrier for one neutral atom to pass through, from where it lands on the upper face (0 where it falls into the opening; a low one can hide a deep trap, as it leaves out the energy to get away), in eV", "methods_and_checks": ["Plane-wave PAW DFT in VASP 6.6.1, on a neutral, free-standing sheet. r²SCAN+rVV10 (in TaS₂ and NbS₂, rev-vdW-DF2) relaxed the minima and paths, which the learned potential PET-MAD-S 1.6 proposed, and the other functionals are single points at its structures. Energies are static, with no zero-point terms. This kind missed its only measured barrier: r²SCAN+rVV10 gives 4.2 eV for H through flat graphene, four times the 1.0 eV that one lab infers for it (Sun et al., arXiv:1912.09220), perhaps of another process. H's binding to graphene is within 3% of a value inferred from its lifetime on graphite, and Si's bond in graphene's vacancy within 4% of its imaged length. Six of seven observed sites or moments are right. The exception is H on h-BN, which is seen on B in a thin film, and here rests unbonded. Nothing is checked for the chalcogenides, or for a barrier at a defect. The search can miss a lower path or minimum. Two random cases that were searched again, harder and from another seed, gave the same within 1 meV, which is too few to say how often. The cell's size is still untested for atoms. The other functionals are at the main one's lattice constant, so part of their spread is strain. In graphene and h-BN, RPBE gains about 0.8 eV for each Å by which the sheet's bonds lengthen in all, which can be most of a low barrier, and rev-vdW-DF2 a third of that. "], "members": [{"member": "a 21.8° tilt boundary of pentagons and heptagons", "note": "In r²SCAN+rVV10 the top lies 6.1 eV over the free atom, so a landed atom leaves the sheet more easily than it passes, unless leaving has as high a barrier, which wasn't calculated.", "r²SCAN+rVV10": 6.96, "HSE06+D3(BJ)": 7.25, "rev-vdW-DF2": 6.65, "RPBE+D3(0)": 6.32}, {"member": "a Stone–Wales defect", "note": "In the atom's deepest minimum the rotated bond has turned back, so the defect is gone, which gains the sheet alone 5.3 eV in r²SCAN+rVV10. The lowest path that was found goes by way of that healed sheet, so its top is no barrier for passing through the defect, and neither that nor a binding energy is given."}, {"member": "no defect", "note": "In r²SCAN+rVV10 the top lies 11.3 eV over the free atom, so a landed atom leaves the sheet more easily than it passes, unless leaving has as high a barrier, which wasn't calculated. In r²SCAN+rVV10 the cell's moment is 2 μB at the upper landing and 0 at the top, so the barrier assumes that the spin changes freely on the way.", "r²SCAN+rVV10": 11.52, "HSE06+D3(BJ)": 11.89, "rev-vdW-DF2": 10.92, "RPBE+D3(0)": 10.88}, {"member": "a single C vacancy", "note": "In r²SCAN+rVV10 the top lies 1.7 eV under the free atom, so the barrier and any rate are only those of moving between two bound sites, and not of getting free. In r²SCAN+rVV10 the opening holds the atom 5.5 eV more tightly than the perfect sheet's face does, so getting away costs more than passing.", "r²SCAN+rVV10": 3.98, "HSE06+D3(BJ)": 4.01, "rev-vdW-DF2": 4.04, "RPBE+D3(0)": 4.25}, {"member": "a single C vacancy whose 3 rim atoms are replaced by N", "note": "In r²SCAN+rVV10 the top lies 2.0 eV over the free atom, so a landed atom leaves the sheet more easily than it passes, unless leaving has as high a barrier, which wasn't calculated.", "r²SCAN+rVV10": 3.61, "HSE06+D3(BJ)": 3.75, "rev-vdW-DF2": 3.56, "RPBE+D3(0)": 3.48}, {"member": "a divacancy", "note": "In r²SCAN+rVV10 the top lies 4.8 eV under the free atom, so the barrier and any rate are only those of moving between two bound sites, and not of getting free. In r²SCAN+rVV10 the opening holds the atom 4.7 eV more tightly than the perfect sheet's face does, so getting away costs more than passing. At the top the sheet's bonds are 0.13 Å shorter in all than at the landing. By a fit across our cases, that alone raises RPBE+D3(0)'s value by about 0.1 eV, as the sheet isn't at its own lattice constant, so the spread here isn't that of the fully relaxed methods.", "r²SCAN+rVV10": 0.12, "HSE06+D3(BJ)": 0.1, "rev-vdW-DF2": 0.2, "RPBE+D3(0)": 0.27}, {"member": "a divacancy rebuilt as three pentagons and three heptagons", "note": "In r²SCAN+rVV10 the top lies 3.3 eV over the free atom, so a landed atom leaves the sheet more easily than it passes, unless leaving has as high a barrier, which wasn't calculated.", "r²SCAN+rVV10": 4.65, "HSE06+D3(BJ)": 4.56, "rev-vdW-DF2": 4.8, "RPBE+D3(0)": 4.9}, {"member": "a divacancy whose 4 rim atoms are replaced by N", "note": "In r²SCAN+rVV10 no hump of the path rises 0.02 eV over its highest minimum, so that minimum is given as its top. In r²SCAN+rVV10 the top lies 1.3 eV under the free atom, so the barrier and any rate are only those of moving between two bound sites, and not of getting free. In r²SCAN+rVV10 the opening holds the atom 1.1 eV more tightly than the perfect sheet's face does, so getting away costs more than passing.", "r²SCAN+rVV10": 0.0, "HSE06+D3(BJ)": 0.0, "rev-vdW-DF2": 0.0, "RPBE+D3(0)": 0.0}, {"member": "a divacancy whose 4 rim atoms are replaced by N and O in turn", "note": "There is no barrier to give, as no path gave a reliable top."}, {"member": "a divacancy whose 4 rim atoms are replaced by O", "note": "In r²SCAN+rVV10 the top lies 0.8 eV over the free atom, so a landed atom leaves the sheet more easily than it passes, unless leaving has as high a barrier, which wasn't calculated.", "r²SCAN+rVV10": 2.13, "HSE06+D3(BJ)": 2.33, "rev-vdW-DF2": 2.07, "RPBE+D3(0)": 2.18}, {"member": "a divacancy whose 4 rim atoms each carry one H", "note": "In r²SCAN+rVV10 the top lies 1.0 eV over the free atom, so a landed atom leaves the sheet more easily than it passes, unless leaving has as high a barrier, which wasn't calculated. At the top the sheet's bonds are 0.53 Å longer in all than at the landing. By a fit across our cases, that alone lowers RPBE+D3(0)'s value by about 0.4 eV, as the sheet isn't at its own lattice constant, so the spread here isn't that of the fully relaxed methods.", "r²SCAN+rVV10": 2.17, "HSE06+D3(BJ)": 2.2, "rev-vdW-DF2": 1.96, "RPBE+D3(0)": 2.16}, {"member": "a trivacancy", "note": "In r²SCAN+rVV10 the top lies 4.3 eV under the free atom, so the barrier and any rate are only those of moving between two bound sites, and not of getting free. In r²SCAN+rVV10 the cell's moment is 0 μB at the upper landing and 2 at the top, so the barrier assumes that the spin changes freely on the way. In r²SCAN+rVV10 the opening holds the atom 5.0 eV more tightly than the perfect sheet's face does, so getting away costs more than passing.", "r²SCAN+rVV10": 0.92, "HSE06+D3(BJ)": 1.01, "rev-vdW-DF2": 1.26, "RPBE+D3(0)": 1.48}, {"member": "a four-atom hole (one C and its three neighbours)", "note": "In r²SCAN+rVV10 the top lies 3.3 eV under the free atom, so the barrier and any rate are only those of moving between two bound sites, and not of getting free. In r²SCAN+rVV10 the opening holds the atom 3.5 eV more tightly than the perfect sheet's face does, so getting away costs more than passing. 1 of the proposed minima didn't relax in DFT, and could be lower. At the top the sheet's bonds are 0.24 Å shorter in all than at the landing. By a fit across our cases, that alone raises RPBE+D3(0)'s value by about 0.2 eV, as the sheet isn't at its own lattice constant, so the spread here isn't that of the fully relaxed methods.", "r²SCAN+rVV10": 0.4, "HSE06+D3(BJ)": 0.34, "rev-vdW-DF2": 0.51, "RPBE+D3(0)": 0.74}, {"member": "a four-atom hole (one C and its three neighbours) whose 6 rim atoms each carry one H", "note": "There is no barrier to give, as no path gave a reliable top. The roughly relaxed images of a path with no reliable top rise to about 1.5 eV over the upper landing, in r²SCAN+rVV10 on the quicker settings, though they may have skipped a higher point, or lie over a lower way. 1 of the proposed minima didn't relax in DFT, and could be lower."}, {"member": "a six-atom hole (one ring)", "note": "From above the atom relaxes as far as it does from below, so no barrier was found on the way in. What holds it back is the depth of its minimum. In r²SCAN+rVV10 the opening holds the atom 6.5 eV more tightly than the perfect sheet's face does, so getting away costs more than passing.", "r²SCAN+rVV10": 0.0}, {"member": "a six-atom hole (one ring) whose 6 rim atoms are replaced by N", "note": "From above the atom relaxes as far as it does from below, so no barrier was found on the way in. What holds it back is the depth of its minimum. In r²SCAN+rVV10 the opening holds the atom 1.6 eV more tightly than the perfect sheet's face does, so getting away costs more than passing.", "r²SCAN+rVV10": 0.0}, {"member": "a six-atom hole (one ring) whose 6 rim atoms are replaced by O", "note": "In r²SCAN+rVV10 the top lies 0.1 eV over the free atom, so a landed atom leaves the sheet more easily than it passes, unless leaving has as high a barrier, which wasn't calculated. In r²SCAN+rVV10 the cell's moment is 0 μB at the upper landing and 2 at the top, so the barrier assumes that the spin changes freely on the way. At the top the sheet's bonds are 0.27 Å shorter in all than at the landing. By a fit across our cases, that alone raises RPBE+D3(0)'s value by about 0.2 eV, as the sheet isn't at its own lattice constant, so the spread here isn't that of the fully relaxed methods.", "r²SCAN+rVV10": 1.34, "HSE06+D3(BJ)": 1.34, "rev-vdW-DF2": 1.5, "RPBE+D3(0)": 1.51}, {"member": "a six-atom hole (one ring) whose 6 rim atoms each carry one H", "note": "In r²SCAN+rVV10 the top lies 0.3 eV over the free atom, so a landed atom leaves the sheet more easily than it passes, unless leaving has as high a barrier, which wasn't calculated. At the top the sheet's bonds are 0.38 Å longer in all than at the landing. By a fit across our cases, that alone lowers RPBE+D3(0)'s value by about 0.3 eV, as the sheet isn't at its own lattice constant, so the spread here isn't that of the fully relaxed methods.", "r²SCAN+rVV10": 1.23, "HSE06+D3(BJ)": 1.39, "rev-vdW-DF2": 1.09, "RPBE+D3(0)": 1.02}], "agreement": {"margin": 0.1, "all methods": {"on_each_member's_sign": {"agree": 11, "disagree": 0, "too_close_to_tell": 2}, "on_each_pair's_order": {"agree": 73, "disagree": 1, "too_close_to_tell": 4}}, "HSE06+D3(BJ) against r²SCAN+rVV10": {"on_each_member's_sign": {"agree": 11, "disagree": 0, "too_close_to_tell": 2}, "on_each_pair's_order": {"agree": 75, "disagree": 0, "too_close_to_tell": 3}, "mean_difference": 0.0877, "mean_absolute_difference_as_percent_of_the_mean_size": 3.8, "mean_absolute_difference_in_changes_between_members_as_percent_of_their_mean_size": 4.6}, "rev-vdW-DF2 against r²SCAN+rVV10": {"on_each_member's_sign": {"agree": 12, "disagree": 0, "too_close_to_tell": 1}, "on_each_pair's_order": {"agree": 76, "disagree": 1, "too_close_to_tell": 1}, "mean_difference": -0.0362, "mean_absolute_difference_as_percent_of_the_mean_size": 5.8, "mean_absolute_difference_in_changes_between_members_as_percent_of_their_mean_size": 7.8}, "RPBE+D3(0) against r²SCAN+rVV10": {"on_each_member's_sign": {"agree": 12, "disagree": 0, "too_close_to_tell": 1}, "on_each_pair's_order": {"agree": 75, "disagree": 1, "too_close_to_tell": 2}, "mean_difference": 0.0123, "mean_absolute_difference_as_percent_of_the_mean_size": 8.8, "mean_absolute_difference_in_changes_between_members_as_percent_of_their_mean_size": 11.6}}}, {"quantity": "the atom's binding energy in the deepest minimum that was found at the opening with the sheet's atoms in their places, from the free atom (positive where it binds), in eV", "methods_and_checks": ["Plane-wave PAW DFT in VASP 6.6.1, on a neutral, free-standing sheet. r²SCAN+rVV10 (in TaS₂ and NbS₂, rev-vdW-DF2) relaxed the minima and paths, which the learned potential PET-MAD-S 1.6 proposed, and the other functionals are single points at its structures. Energies are static, with no zero-point terms. This kind missed its only measured barrier: r²SCAN+rVV10 gives 4.2 eV for H through flat graphene, four times the 1.0 eV that one lab infers for it (Sun et al., arXiv:1912.09220), perhaps of another process. H's binding to graphene is within 3% of a value inferred from its lifetime on graphite, and Si's bond in graphene's vacancy within 4% of its imaged length. Six of seven observed sites or moments are right. The exception is H on h-BN, which is seen on B in a thin film, and here rests unbonded. Nothing is checked for the chalcogenides, or for a barrier at a defect. The search can miss a lower path or minimum. Two random cases that were searched again, harder and from another seed, gave the same within 1 meV, which is too few to say how often. The cell's size is still untested for atoms. The other functionals are at the main one's lattice constant, so part of their spread is strain. In graphene and h-BN, RPBE gains about 0.8 eV for each Å by which the sheet's bonds lengthen in all, which can be most of a low barrier, and rev-vdW-DF2 a third of that. "], "members": [{"member": "a 21.8° tilt boundary of pentagons and heptagons", "r²SCAN+rVV10": 0.81, "HSE06+D3(BJ)": 0.75, "rev-vdW-DF2": 1.12, "RPBE+D3(0)": 0.96}, {"member": "no defect", "r²SCAN+rVV10": 0.2, "HSE06+D3(BJ)": 0.22, "rev-vdW-DF2": 0.25, "RPBE+D3(0)": 0.22}, {"member": "a single C vacancy", "r²SCAN+rVV10": 5.71, "HSE06+D3(BJ)": 6.03, "rev-vdW-DF2": 5.79, "RPBE+D3(0)": 5.32}, {"member": "a single C vacancy whose 3 rim atoms are replaced by N", "r²SCAN+rVV10": 1.66, "HSE06+D3(BJ)": 1.6, "rev-vdW-DF2": 1.94, "RPBE+D3(0)": 1.49}, {"member": "a divacancy", "r²SCAN+rVV10": 4.92, "HSE06+D3(BJ)": 5.16, "rev-vdW-DF2": 4.45, "RPBE+D3(0)": 3.72}, {"member": "a divacancy rebuilt as three pentagons and three heptagons", "r²SCAN+rVV10": 1.37, "HSE06+D3(BJ)": 1.33, "rev-vdW-DF2": 1.56, "RPBE+D3(0)": 1.25}, {"member": "a divacancy whose 4 rim atoms are replaced by N", "r²SCAN+rVV10": 1.31, "HSE06+D3(BJ)": 1.19, "rev-vdW-DF2": 1.6, "RPBE+D3(0)": 0.66}, {"member": "a divacancy whose 4 rim atoms are replaced by N and O in turn", "r²SCAN+rVV10": 1.0, "HSE06+D3(BJ)": 0.85, "rev-vdW-DF2": 1.29, "RPBE+D3(0)": 0.93}, {"member": "a divacancy whose 4 rim atoms are replaced by O", "r²SCAN+rVV10": 1.32, "HSE06+D3(BJ)": 1.29, "rev-vdW-DF2": 1.49, "RPBE+D3(0)": 1.21}, {"member": "a divacancy whose 4 rim atoms each carry one H", "note": "In r²SCAN+rVV10 a minimum with an atom of the sheet out of its place lies 0.23 eV deeper.", "r²SCAN+rVV10": 1.15, "HSE06+D3(BJ)": 1.14, "rev-vdW-DF2": 1.35, "RPBE+D3(0)": 1.12}, {"member": "a trivacancy", "r²SCAN+rVV10": 5.18, "HSE06+D3(BJ)": 5.41, "rev-vdW-DF2": 5.19, "RPBE+D3(0)": 4.56}, {"member": "a four-atom hole (one C and its three neighbours)", "note": "1 of the proposed minima didn't relax in DFT, and could be lower.", "r²SCAN+rVV10": 3.74, "HSE06+D3(BJ)": 3.88, "rev-vdW-DF2": 3.52, "RPBE+D3(0)": 2.89}, {"member": "a four-atom hole (one C and its three neighbours) whose 6 rim atoms each carry one H", "note": "1 of the proposed minima didn't relax in DFT, and could be lower.", "r²SCAN+rVV10": 2.05, "HSE06+D3(BJ)": 2.14, "rev-vdW-DF2": 2.38, "RPBE+D3(0)": 2.08}, {"member": "a six-atom hole (one ring)", "r²SCAN+rVV10": 6.72, "HSE06+D3(BJ)": 6.92, "rev-vdW-DF2": 7.09, "RPBE+D3(0)": 6.7}, {"member": "a six-atom hole (one ring) whose 6 rim atoms are replaced by N", "r²SCAN+rVV10": 1.75, "HSE06+D3(BJ)": 1.48, "rev-vdW-DF2": 2.16, "RPBE+D3(0)": 1.64}, {"member": "a six-atom hole (one ring) whose 6 rim atoms are replaced by O", "r²SCAN+rVV10": 1.2, "HSE06+D3(BJ)": 1.16, "rev-vdW-DF2": 1.36, "RPBE+D3(0)": 1.07}, {"member": "a six-atom hole (one ring) whose 6 rim atoms each carry one H", "r²SCAN+rVV10": 0.95, "HSE06+D3(BJ)": 0.9, "rev-vdW-DF2": 1.18, "RPBE+D3(0)": 0.94}], "agreement": {"margin": 0.1, "all methods": {"on_each_member's_sign": {"agree": 17, "disagree": 0}, "on_each_pair's_order": {"agree": 120, "disagree": 7, "too_close_to_tell": 9}}, "HSE06+D3(BJ) against r²SCAN+rVV10": {"on_each_member's_sign": {"agree": 17, "disagree": 0}, "on_each_pair's_order": {"agree": 127, "disagree": 0, "too_close_to_tell": 9}, "mean_difference": 0.0241, "mean_absolute_difference_as_percent_of_the_mean_size": 5.0, "mean_absolute_difference_in_changes_between_members_as_percent_of_their_mean_size": 8.4}, "rev-vdW-DF2 against r²SCAN+rVV10": {"on_each_member's_sign": {"agree": 17, "disagree": 0}, "on_each_pair's_order": {"agree": 127, "disagree": 0, "too_close_to_tell": 9}, "mean_difference": 0.158, "mean_absolute_difference_as_percent_of_the_mean_size": 9.9, "mean_absolute_difference_in_changes_between_members_as_percent_of_their_mean_size": 10.9}, "RPBE+D3(0) against r²SCAN+rVV10": {"on_each_member's_sign": {"agree": 17, "disagree": 0}, "on_each_pair's_order": {"agree": 122, "disagree": 5, "too_close_to_tell": 9}, "mean_difference": -0.252, "mean_absolute_difference_as_percent_of_the_mean_size": 11.4, "mean_absolute_difference_in_changes_between_members_as_percent_of_their_mean_size": 17.9}}}]}